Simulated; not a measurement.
{"series": "the step X• + NH₃ → X–NH₂ + H (X is the site's own atom), at the dangling bonds in a stack of Al₂O₃ on Si(001)", "what_changes": "the site", "about": "These values are gathered from the members' own records, and the series may have further members that aren't given here. A pair of members is compared in the methods that have both. The methods disagree on it if two put it in opposite orders, each by more than any stated margin, and it's otherwise too close to tell if one is within that margin. Signs are counted likewise. A percentage is null where the mean size is within the margin. Agreement between methods doesn't show that they're right.", "quantities": [{"quantity": "the top's height over the separated reactants, with the site neutral, any molecule in the gas and any carrier at the band edge of Si, in eV", "methods_and_checks": ["Plane-wave PAW DFT, with waves that fade out about a cutoff of 510 eV and end at 561, the one k-point (¼, ¼, ¼) and 0.01 eV of Gaussian smearing. A learned potential proposed each route, and r²SCAN and HSE06 each relaxed its ends and its elastic band, unless a member's note says otherwise. The other hybrids are single points on HSE06's path, and the other functionals on r²SCAN's. Each member has its own lowest route, so the partner atoms can differ, as well as what the series changes. A route has a start and an end. Each is this route's own local minimum, with the reactants or the products side by side, and their lowest form can lie well under it. A site alone was relaxed once from the clean stack's structure, with no search for lower forms. Against 10 measured activation energies of H₂'s reaction with dangling bonds and of the H's loss, with zero-point terms, HSE06 was 0.35 eV off on average (16% of their size). That missed our marks, but beat predicting no change between like cases. The others' mean misses were: HISS 0.36 eV (17%), r²SCAN 0.39 eV (18%). At the Si and Ge of a channel, its barriers counted from H₂ in the gas were on average 0.33 eV too low (21%), and its energies to free an H atom 0.48 eV too high (18%). Some of the measured barriers count from H₂ dissolved in the oxide, which could move that first error by 0.1 eV (6%) either way. Those are all in Si, SiGe, SiC or SiO₂, and no other material's, passivant's or step's energy was checked. On Al₂O₃ on Si(001): The disorder of so small a cell leaves a built-in field of about 0.7 V/nm in the film, in HSE06, which shifts its levels with depth."], "members": [{"member": "a dangling bond on Si, backed by three Si, at H108, 0.9 Å into the Si from interface 1, the upper (001) face of Si under Al₂O₃", "note": "In HSE06 and r²SCAN the step between the relaxed ends differs from its name, as Si97–Si98 also breaks and Si97–N256 is bonded at both ends. In HSE06 and r²SCAN the H that is given off ends bonded to Si97, and not as a free atom.", "HSE06": 1.75, "HISS": 1.87, "LC-ωPBE": 1.96, "r²SCAN": 1.43, "r²SCAN+rVV10": 1.14, "RPBE": 2.14}, {"member": "a dangling bond on Si, backed by three Si, at H126, 0.5 Å into the Si from interface 2, the lower (001) face of Si under Al₂O₃", "note": "In HSE06 and r²SCAN the step between the relaxed ends differs from its name, as Si8–N256 is bonded at both ends. In HSE06 and r²SCAN the end lies under 0.03 eV below the top, and so is hardly a minimum. In r²SCAN another route's end, with the products placed otherwise, lies 0.87 eV under this one's, so the barrier from there is that much higher.", "HSE06": 0.81, "HISS": 0.85, "LC-ωPBE": 0.8, "r²SCAN": 0.54, "r²SCAN+rVV10": 0.28, "RPBE": 1.26}, {"member": "a dangling bond on Si, backed by two Si and one O, at H114, 0.6 Å into the Si from interface 1, the upper (001) face of Si under Al₂O₃", "note": "In HSE06 and r²SCAN the step between the relaxed ends differs from its name, as Si103–N256 is bonded at both ends. In HSE06 and r²SCAN the H that is given off ends bonded to Si90, and not as a free atom. The two paths differ in whether Al132–O186 changes, so some of the functionals' spread may come from that.", "HSE06": 0.73, "HISS": 0.8, "LC-ωPBE": 0.9, "r²SCAN": 0.47, "r²SCAN+rVV10": 0.21, "RPBE": 1.19}, {"member": "a dangling bond on Si, backed by two Si and one O, at H120, 0.6 Å into the Si from interface 2, the lower (001) face of Si under Al₂O₃", "note": "In HSE06 and r²SCAN the step between the relaxed ends differs from its name, as Si2–N256 is bonded at both ends. In HSE06 and r²SCAN the H that is given off ends bonded to Si13, and not as a free atom. The two paths differ in whether O227–Al253 changes, so some of the functionals' spread may come from that.", "HSE06": 0.88, "HISS": 1.0, "LC-ωPBE": 1.09, "r²SCAN": 0.57, "r²SCAN+rVV10": 0.3, "RPBE": 1.21}], "agreement": {"margin": 0.05, "all methods": {"on_each_member's_sign": {"agree": 4, "disagree": 0}, "on_each_pair's_order": {"agree": 3, "disagree": 1, "too_close_to_tell": 2}}, "HISS against HSE06": {"on_each_member's_sign": {"agree": 4, "disagree": 0}, "on_each_pair's_order": {"agree": 5, "disagree": 0, "too_close_to_tell": 1}, "mean_difference": 0.0875, "mean_absolute_difference_as_percent_of_the_mean_size": 8.4, "mean_absolute_difference_in_changes_between_members_as_percent_of_their_mean_size": 9.3}, "LC-ωPBE against HSE06": {"on_each_member's_sign": {"agree": 4, "disagree": 0}, "on_each_pair's_order": {"agree": 5, "disagree": 1}, "mean_difference": 0.145, "mean_absolute_difference_as_percent_of_the_mean_size": 14.4, "mean_absolute_difference_in_changes_between_members_as_percent_of_their_mean_size": 22.4}, "r²SCAN against HSE06": {"on_each_member's_sign": {"agree": 4, "disagree": 0}, "on_each_pair's_order": {"agree": 5, "disagree": 0, "too_close_to_tell": 1}, "mean_difference": -0.29, "mean_absolute_difference_as_percent_of_the_mean_size": 27.8, "mean_absolute_difference_in_changes_between_members_as_percent_of_their_mean_size": 7.0}, "r²SCAN+rVV10 against HSE06": {"on_each_member's_sign": {"agree": 4, "disagree": 0}, "on_each_pair's_order": {"agree": 5, "disagree": 0, "too_close_to_tell": 1}, "mean_difference": -0.56, "mean_absolute_difference_as_percent_of_the_mean_size": 53.7, "mean_absolute_difference_in_changes_between_members_as_percent_of_their_mean_size": 10.2}, "RPBE against HSE06": {"on_each_member's_sign": {"agree": 4, "disagree": 0}, "on_each_pair's_order": {"agree": 4, "disagree": 0, "too_close_to_tell": 2}, "mean_difference": 0.407, "mean_absolute_difference_as_percent_of_the_mean_size": 39.1, "mean_absolute_difference_in_changes_between_members_as_percent_of_their_mean_size": 14.4}}}, {"quantity": "the reverse barrier, in eV", "methods_and_checks": ["Plane-wave PAW DFT, with waves that fade out about a cutoff of 510 eV and end at 561, the one k-point (¼, ¼, ¼) and 0.01 eV of Gaussian smearing. A learned potential proposed each route, and r²SCAN and HSE06 each relaxed its ends and its elastic band, unless a member's note says otherwise. The other hybrids are single points on HSE06's path, and the other functionals on r²SCAN's. Each member has its own lowest route, so the partner atoms can differ, as well as what the series changes. A route has a start and an end. Each is this route's own local minimum, with the reactants or the products side by side, and their lowest form can lie well under it. A site alone was relaxed once from the clean stack's structure, with no search for lower forms. Against 10 measured activation energies of H₂'s reaction with dangling bonds and of the H's loss, with zero-point terms, HSE06 was 0.35 eV off on average (16% of their size). That missed our marks, but beat predicting no change between like cases. The others' mean misses were: HISS 0.36 eV (17%), r²SCAN 0.39 eV (18%). At the Si and Ge of a channel, its barriers counted from H₂ in the gas were on average 0.33 eV too low (21%), and its energies to free an H atom 0.48 eV too high (18%). Some of the measured barriers count from H₂ dissolved in the oxide, which could move that first error by 0.1 eV (6%) either way. Those are all in Si, SiGe, SiC or SiO₂, and no other material's, passivant's or step's energy was checked. On Al₂O₃ on Si(001): The disorder of so small a cell leaves a built-in field of about 0.7 V/nm in the film, in HSE06, which shifts its levels with depth."], "members": [{"member": "a dangling bond on Si, backed by three Si, at H126, 0.5 Å into the Si from interface 2, the lower (001) face of Si under Al₂O₃", "note": "In HSE06 and r²SCAN the step between the relaxed ends differs from its name, as Si8–N256 is bonded at both ends. In HSE06 and r²SCAN the end lies under 0.03 eV below the top, and so is hardly a minimum. In r²SCAN another route's end, with the products placed otherwise, lies 0.87 eV under this one's, so the barrier from there is that much higher.", "HSE06": 0.0, "HISS": 0.03, "LC-ωPBE": 0.04, "r²SCAN": 0.01, "r²SCAN+rVV10": 0.01, "RPBE": 0.0}, {"member": "a dangling bond on Si, backed by two Si and one O, at H114, 0.6 Å into the Si from interface 1, the upper (001) face of Si under Al₂O₃", "note": "In HSE06 and r²SCAN the step between the relaxed ends differs from its name, as Si103–N256 is bonded at both ends. In HSE06 and r²SCAN the H that is given off ends bonded to Si90, and not as a free atom. The two paths differ in whether Al132–O186 changes, so some of the functionals' spread may come from that.", "HSE06": 0.26, "HISS": 0.39, "LC-ωPBE": 0.48, "r²SCAN": 0.26, "r²SCAN+rVV10": 0.26, "RPBE": 0.11}, {"member": "a dangling bond on Si, backed by two Si and one O, at H120, 0.6 Å into the Si from interface 2, the lower (001) face of Si under Al₂O₃", "note": "In HSE06 and r²SCAN the step between the relaxed ends differs from its name, as Si2–N256 is bonded at both ends. In HSE06 and r²SCAN the H that is given off ends bonded to Si13, and not as a free atom. The two paths differ in whether O227–Al253 changes, so some of the functionals' spread may come from that.", "HSE06": 1.03, "HISS": 1.15, "LC-ωPBE": 1.21, "r²SCAN": 1.02, "r²SCAN+rVV10": 1.01, "RPBE": 0.87}], "agreement": {"margin": 0.05, "all methods": {"on_each_member's_sign": {"agree": 2, "disagree": 0, "too_close_to_tell": 1}, "on_each_pair's_order": {"agree": 3, "disagree": 0}}, "HISS against HSE06": {"on_each_member's_sign": {"agree": 2, "disagree": 0, "too_close_to_tell": 1}, "on_each_pair's_order": {"agree": 3, "disagree": 0}, "mean_difference": 0.0933, "mean_absolute_difference_as_percent_of_the_mean_size": 21.7, "mean_absolute_difference_in_changes_between_members_as_percent_of_their_mean_size": 9.7}, "LC-ωPBE against HSE06": {"on_each_member's_sign": {"agree": 2, "disagree": 0, "too_close_to_tell": 1}, "on_each_pair's_order": {"agree": 3, "disagree": 0}, "mean_difference": 0.147, "mean_absolute_difference_as_percent_of_the_mean_size": 34.1, "mean_absolute_difference_in_changes_between_members_as_percent_of_their_mean_size": 17.5}, "r²SCAN against HSE06": {"on_each_member's_sign": {"agree": 2, "disagree": 0, "too_close_to_tell": 1}, "on_each_pair's_order": {"agree": 3, "disagree": 0}, "mean_difference": 0.0, "mean_absolute_difference_as_percent_of_the_mean_size": 1.6, "mean_absolute_difference_in_changes_between_members_as_percent_of_their_mean_size": 1.9}, "r²SCAN+rVV10 against HSE06": {"on_each_member's_sign": {"agree": 2, "disagree": 0, "too_close_to_tell": 1}, "on_each_pair's_order": {"agree": 3, "disagree": 0}, "mean_difference": -0.00333, "mean_absolute_difference_as_percent_of_the_mean_size": 2.3, "mean_absolute_difference_in_changes_between_members_as_percent_of_their_mean_size": 2.9}, "RPBE against HSE06": {"on_each_member's_sign": {"agree": 2, "disagree": 0, "too_close_to_tell": 1}, "on_each_pair's_order": {"agree": 3, "disagree": 0}, "mean_difference": -0.103, "mean_absolute_difference_as_percent_of_the_mean_size": 24.0, "mean_absolute_difference_in_changes_between_members_as_percent_of_their_mean_size": 15.5}}}]}